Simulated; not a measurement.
{"formula": "Co2FeGe", "space_group": "P4/mmm", "property": "plasma frequency and Fermi velocity", "method": {"name": "r²SCAN", "program": "The DFT code and BoltzTraP2 26.3.1", "known_error": "In our tests on 28 metals, its plasma frequencies missed the measured ones by 13% in the median and were mostly too high, most of all in the magnets Fe and FeSn, at 1.7 and 2.6 times the measured."}, "notes": ["BoltzTraP2 interpolated the bands from 384 irreducible k-points. The sums over the Fermi surface are at 300 K, without spin–orbit coupling. The plasma frequency is Drude's, unscreened. All electrons are taken to have one mean free path λ, which isn't calculated. Correlations that make electrons heavier are left out.", "These are the figures of the magnetic order that is given, and can change much with that order.", "The remaining notes are on the crystal's structure and ground state.", "r²SCAN puts the magnetic metals Cr, Fe and Co too low in energy beside many of their compounds, so one that has been made can seem unstable, most of all where that element is among its competing phases.", "r²SCAN can give a metal moments that are too large, or that the real one lacks, and can choose the wrong order."], "structure": {"cell": {"a": 4.003, "c": 2.91}, "sites": [["Co", "2e", 0, 0.5, 0.5], ["Fe", "1a", 0, 0, 0], ["Ge", "1c", 0.5, 0.5, 0]], "relaxed_in": "r²SCAN", "starting_structure": "a calculated one from the Open Quantum Materials Database"}, "values": {"plasma_frequency_eV": 5.23, "rms_fermi_velocity_1e5_m_per_s": 7.19, "resistivity_times_mean_free_path_1e-16_ohm_m2": 14.7, "lowest_plasma_frequency_eV": 5.19, "highest_plasma_frequency_eV": 5.3, "resistivity_times_mean_free_path_along_best_axis_1e-16_ohm_m2": 13.3, "resistivity_times_mean_free_path_along_worst_axis_1e-16_ohm_m2": 15.5, "spin_polarisation_of_current_percent": 92}, "ground_state": {"method": "r²SCAN", "program": "dft", "energy_above_hull_meV_per_atom": 50, "magnetic_order": "ferromagnetic"}, "notes_on_the_results": {"notes": ["The plasma frequency is 5.19 eV in the ab plane and 5.30 along c, with a root mean square of 5.23.", "The resistivity times λ is 15.5 × 10⁻¹⁶ Ω m² in the ab plane and 13.3 along c, with a harmonic mean of 14.7.", "The mean plasma frequency is 5.13 eV for the majority spin and 1.02 eV for the minority spin, which add in squares. In these sums the two spins have 0.16 and 0.08 states per eV and atom, with root-mean-square velocities of 8.64 and 2.43 × 10⁵ m/s. With one relaxation time, the current's spin polarisation is 92%, in favour of the majority spin.", "The remaining notes are on the crystal's structure and ground state.", "The crystal lies 50 meV per atom above another structure of this formula, one from the Materials Project in space group Fm-3m."]}, "run_times": {"this_property": ["r²SCAN single point with band energies (4 atoms, 4,320 k-points, bands at 150 k-points, spin-polarised): 30 s on 4 vCPUs (AMD EPYC).", "r²SCAN single point with band energies, 2 runs (4 atoms, 4,320 k-points, spin-polarised): 11 s (bands at 320 k-points) and 12 s (bands at 384 k-points) on 16 vCPUs (AMD EPYC).", "BoltzTraP2, band interpolation and Boltzmann transport, 2 runs (4 atoms, 8 bands): 13 s (150 irreducible k-points) and 14 s (384 irreducible k-points) on 4 vCPUs (Intel Xeon).", "Together these used 9.9 vCPU-minutes."]}}